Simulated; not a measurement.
{"formula": "BaCeNiS3", "space_group": "Cmcm", "property": "effective masses", "method": {"name": "r²SCAN without spin–orbit coupling or phonons, as the bare bands' conductivity masses, averaged over each edge's carriers at 300 K", "program": "The DFT code and BoltzTraP2 26.3.1"}, "notes": ["A carrier's mass is the harmonic mean over directions.", "The distance to the next band is the least at one k-point, among the states within 0.1 eV of the edge.", "A density-of-states mass is that of one band with both spins which would hold as many carriers.", "The moments are held in their order, which a real crystal may have lost at 300 K. Another order, even of nearly the same energy, can halve or double a heavy mass.", "Values are capped at 50 mₑ. A heavier mass is only rough, and the interpolation's noise can make it far too light.", "Coordinates of k are in the reciprocal axes of the conventional cell.", "The remaining notes are on the crystal's structure and ground state.", "r²SCAN leaves the 4f electron of trivalent Ce at the Fermi level, which can make an insulator a metal. A partly filled 4f shell has several states in r²SCAN, and a calculation can end in one that is up to 0.1 eV per atom above the lowest.", "r²SCAN's large moments can open a gap in a chalcogenide or pnictide of Fe, Co or Ni that is really a metal, as FeSe is, though a real gap may also be over twice as wide.", "r²SCAN can choose the wrong magnetic order, or give one to a crystal that really has none."], "caution": "Some of these results are doubtful; see the notes after them.", "values": {"electron_mass_mₑ": 17, "electron_masses_by_direction_mₑ": {"along a": 9.2, "along c": 18, "along b": "over 50"}, "electron_density_of_states_mass_mₑ": 15, "effective_density_of_conduction_states_at_300_K_per_cm3": 1.5e+21, "conduction_bottom_at": "near k = (0.43, 0.06, 0.04)", "distance_to_the_next_conduction_band_of_its_spin_eV": 0.0, "distance_to_the_conduction_bottom_of_the_other_spin_eV": 0.49, "hole_mass_mₑ": 2.7, "hole_masses_by_direction_mₑ": {"along a": 1.4, "along c": 3.5, "along b": 9.1}, "hole_density_of_states_mass_mₑ": 1.6, "effective_density_of_valence_states_at_300_K_per_cm3": 5.1e+19, "valence_top_at": "zone-boundary point k = (0, 1, 0)", "distance_to_the_next_valence_band_of_its_spin_eV": 0.02, "distance_to_the_valence_top_of_the_other_spin_eV": 0.34}, "structure": {"cell": {"a": 4.005, "b": 13.525, "c": 10.334}, "sites": [["Ba", "4c", 0, 0.2596, 0.25], ["Ce", "4a", 0, 0, 0], ["Ni", "4c", 0, 0.5295, 0.25], ["S", "4c", 0, 0.9382, 0.25], ["S", "8f", 0, 0.3678, 0.5739]], "relaxed_in": "r²SCAN", "starting_structure": "a calculated one from the Alexandria database"}, "ground_state": {"method": "r²SCAN", "program": "dft", "energy_above_hull_meV_per_atom": 20, "magnetic_order": "ferrimagnetic"}, "notes_on_the_results": {"notes": ["Electrons, whose edge lies at a point near k = (0.43, 0.06, 0.04): 9.17 mₑ along a, 17.8 along c and 71 along b, with a harmonic mean of 16.7. Their density-of-states mass, that of one band with both spins which would hold as many carriers as all their valleys do, is 15.2 mₑ. At the edge's own wavevector, the next band of its spin lies 0.04 eV higher. Among the states within 0.1 eV of the edge, that vertical distance falls to zero. The other spin's edge lies about 0.49 eV higher.", "HSE06 puts the conduction bottom at zone-boundary point k = (0, 1, 0), so the electrons' masses may differ from these.", "HSE06 puts the valence top at Γ, so the holes' masses may differ from these.", "The gap of these bands, 0.10 eV, is well under HSE06's, 0.88, but HSE06 can overstate the gaps of such compounds, so either may be the nearer.", "The real crystal may be a metal, without these band edges.", "The conduction band may be cerium's 4f, which r²SCAN misplaces."], "on_the_method": {"known_error": "We have no test on magnets or on bands as narrow as its electrons', whose masses depend strongly on the functional, and whose real carriers often hop as small polarons."}}, "run_times": {"this_property": ["r²SCAN single point with band energies, 6 runs (12 atoms, 144 k-points, spin-polarised): from 12 s (bands at 1 k-point) to 77 s (bands at 320 k-points) on 16 vCPUs (Intel Xeon), summing to 3.6 min.", "BoltzTraP2, band interpolation and Boltzmann transport (12 atoms, 19 bands, 505 irreducible k-points): 6 s on 4 vCPUs (AMD EPYC).", "Together these used 57 vCPU-minutes."]}}